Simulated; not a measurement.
{"formula": "Ag2In2SeS3", "space_group": "C2", "property": "point defect", "of": {"defect": "Ag vacancy"}, "method": {"name": "r²SCAN+rVV10 supercell at one k-point, searched from several starting structures in PBEsol, corrected for its size, and set against HSE06's band edges", "program": "VASP 6.6.1, with our DFT code for the band edges and the permittivity, and pydefect 0.10.1 for the correction", "known_error": "This sort of defect wasn't checked systematically, but donors' levels deeper than 0.1 eV were 0.4 eV from measured ones on average, and anion vacancies' 0.6 eV; formation energies were 0.5 eV off for Schottky and Frenkel pairs, nearly all in halides, and a like calculation of neutral oxygen vacancies was 0.8 eV off."}, "notes": ["Charges from +1 to −1 were calculated, in a supercell of 48 atoms whose images lie 10.9 Å apart. There, at one mean-value k-point, away from Γ, VASP relaxed six defect structures with PBEsol, and then, with r²SCAN+rVV10, the best at each charge that the defect held. A relaxation stops, often at its first step in the second functional, once it is predicted to gain under 4 meV more in the first or 8 meV in the second, and that gain is counted. One that runs out of steps may have up to 50 meV left. The size correction (after Kumagai and Oba) uses a static permittivity of 9.8 to 10.5 by axis.", "The remaining notes are on the crystal's structure and ground state.", "r²SCAN+rVV10 puts Cu's and Ag's filled d levels too high, so such a compound's gap is typically 0.6 to 1.1 eV too narrow, and can close."], "caution": "Some of these results are doubtful; see the notes after them.", "structure": {"cell": {"a": 12.827, "b": 5.879, "c": 5.974, "beta": 117.4}, "sites": [["Ag", "4c", 0.1346, 0, 0.8647], ["In", "4c", 0.1251, 0.4866, 0.377], ["Se", "2a", 0, 0.7459, 0], ["S", "2b", 0, 0.2502, 0.5], ["S", "4c", 0.2479, 0.2338, 0.2631]], "relaxed_in": "r²SCAN+rVV10", "starting_structure": "a calculated one from the Open Quantum Materials Database"}, "values": {"stable_charges": null, "transition_levels": null, "formation_energy_with_fermi_level_at_valence_band_top_eV": null, "formation_energy_with_fermi_level_in_mid_gap_eV": null}, "ground_state": {"method": "r²SCAN+rVV10", "program": "our DFT code", "energy_above_hull_meV_per_atom": 7, "magnetic_order": "none"}, "notes_on_the_results": {"notes": ["The band edges are HSE06's, by our DFT code, 1.3 eV apart. Aligned by the mean electrostatic potential, HSE06's valence-band top lies 0.43 eV below r²SCAN+rVV10's, and its conduction-band bottom 0.23 eV above r²SCAN+rVV10's, whose gap is 0.68 eV with the supercell's settings. Unless it is said below, a deep level stays put while those edges move, so its depth changes by that edge's shift.", "The defect's levels aren't settled, since at a charge of +1 the whole cell rearranged. Started from the same rearrangement, the perfect supercell gains nothing that matters in PBEsol, so the rearrangement is the defect's own, and reaches too far for this cell.", "The study goes on without counting those runs of the defect, so none of the numbers below is settled. That leaves no calculated state at a charge of +1, though one there may be stable. It may lie far lower, so any formation energy below may be far too high, and any charge beyond those that were calculated is a guess. As the Fermi level rises through the gap, the defect's charge goes from 0 to −1. (0/−1) is shallow: no deeper state of its hole was found, and a hydrogen-like model with a calculated band mass of 0.43 free-electron masses binds it by roughly 0.058 eV.", "At a charge of −1, its 3 nearest S (at first 2.53 Å away) move about 0.15 Å inwards, and its nearest Se (at first 2.67 Å away) moves about 0.25 Å inwards.", "Formation energy, not settled: 0.62 eV with the Fermi level in mid-gap (1.23 eV at the valence-band top and −0.05 eV at the conduction-band bottom), under the conditions of growth that favour the defect most, with a chemical potential, counted from the element at 0 K, of −0.16 eV for Ag, in equilibrium with solid Ag₂Se from the Materials Project and solid AgSe₂ (structure by analogy). Under the conditions that favour it least, it costs 0.16 eV more. Where the energy is below zero, the defect would form until it had moved the Fermi level. These energies put the crystal 7 meV per atom above its competing phases of other formulas, which is within the functional's error, so it is taken as level with them, which narrows the chemical potentials' range or fixes them.", "At a charge of +1 at least one starting structure didn't settle, or rearranged the whole cell, and is left out.", "These further numbers aren't settled. A state at a charge of +1 isn't counted, since the whole cell rearranged. If it is counted, then by r²SCAN+rVV10's own states, at +1 and −1, the uncounted state at a charge of +1 misses being stable by 0.47 eV."]}, "run_times": {"this_property": ["Our DFT code, r²SCAN single point, 2 runs (8 atoms): 11 s (48 k-points) and 28 s (200 k-points) on 4 vCPUs (AMD EPYC).", "Our DFT code, r²SCAN single point with band energies (8 atoms, 128 k-points, bands at 194 k-points): 14 s on 16 vCPUs (AMD EPYC).", "Our DFT code, r²SCAN single point with band energies, 2 runs (8 atoms): 16 s (128 k-points, bands at 5 k-points) and 19 s (5×5×5 k-mesh, bands at 4 k-points) on 4 vCPUs (AMD EPYC).", "Our DFT code, HSE06 single point with band energies (8 atoms, 75 k-points, bands at 1 k-point): 1.7 min on 16 vCPUs (AMD EPYC).", "Our DFT code, r²SCAN DFPT Γ-point phonons, permittivity and Born charges with their ground state (8 atoms, 200 k-points, further k-points of its own for the field's response): 1.9 min on 16 vCPUs (AMD EPYC).", "pydefect, finite-size charge corrections, 6 runs: 2 to 3 s each on 4 vCPUs (AMD EPYC), summing to 17 s.", "Its runs, timed or not, include those on the perfect crystal, and any on an element, but not those behind its hull of competing phases."]}}